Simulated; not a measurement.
{"formula": "CeRu4P12", "space_group": "Im-3", "property": "dielectric response", "method": {"name": "r²SCAN finite displacements for the vibrations and the Born charges, by forces and Berry phases, and PBEsol+U (U = 4 eV on Ce) perturbation theory for the electronic permittivity, at 0 K, in its magnetic order", "program": "dft", "known_error": "In our tests on magnetic insulators, nearly all with a U, PBEsol's electronic permittivity on its own structures was typically 17% above the measured one (17 crystals, whose mean errors ran from 5 to 40%), and in CrN, where it stood in as it does here, both permittivities were about 35% above those of one measured film."}, "notes": ["The remaining notes are on the crystal's structure and ground state.", "r²SCAN leaves the 4f electron of trivalent Ce at the Fermi level, which can make an insulator a metal. A partly filled 4f shell has several states in r²SCAN, and a calculation can end in one that is up to 0.1 eV per atom above the lowest.", "In our tests on intermetallic compounds and pnictides of trivalent Ce, HSE06 narrowed the gap in over a third, and widened it in most others. So the gap in r²SCAN can be too wide as well as too narrow.", "r²SCAN can choose the wrong magnetic order, or give one to a crystal that really has none."], "caution": "Some of these results are doubtful; see the notes after them.", "structure": {"cell": {"a": 8.065}, "sites": [["Ce", "2a", 0, 0, 0], ["Ru", "8c", 0.25, 0.25, 0.25], ["P", "24g", 0, 0.1436, 0.3567]], "relaxed_in": "r²SCAN", "starting_structure": "a calculated one from the Materials Project"}, "values": {"static_permittivity": null, "electronic_permittivity": null, "ionic_permittivity": null, "refractive_index": null, "principal_refractive_indices": null, "birefringence": null, "reflectance_below_the_gap": null, "electronic_polarisability_Å3_per_formula_unit": null, "static_permittivity_tensor": null, "electronic_permittivity_tensor": null, "born_charges_e": null, "infrared_active_frequencies_cm-1": null, "permittivity_that_each_adds": null, "other_optical_frequencies_cm-1": null, "highest_polar_longitudinal_frequency_cm-1": null}, "ground_state": {"method": "r²SCAN", "program": "dft", "energy_above_hull_meV_per_atom": 0, "magnetic_order": "antiferromagnetic", "kind_of_order_is_decided_in_this_method": false}, "notes_on_the_results": {"notes": ["Perturbation theory here doesn't take r²SCAN with spin, so the electronic permittivity is PBEsol+U's, on the same structure. HSE06 gave no electronic permittivity. The response to a field didn't converge with the k-points of our usual mesh, and no finer one was run. So PBEsol stood in for HSE06, with a U of 4 eV on Ce. In our tests PBEsol+U's value was 8 to 34% above HSE06's in seven magnets, and 81% in one with a narrow gap, so it doesn't compare well with another crystal's in HSE06.", "The numbers that follow are only as calculated, and are too unsure to count as results. In PBEsol+U the gap is only 0.09 eV, under our limit of 0.1 eV, below which the response to a field may not be converged. The response to a field didn't converge with the k-points. The DFT code puts the error of ε∞ at 22.", "Electronic permittivity ε∞, with the ions held: 49.24. Well below the gap and above the vibrations, the mean gives a refractive index of 7.017.", "Born charges in e, as means over directions: Ce +4.97, Ru −7.19, P +1.98 (principal values +1.58, +2.11 and +2.26).", "Static permittivity, with the ions free and the cell held: 63.8. Of the 14.6 that the ions add to the mean permittivity, 7.09 comes from the vibration at 85 cm⁻¹ (kinetic energy 82% Ce), 3.66 from that at 286 cm⁻¹ (59% P and 41% Ru) and 2.26 from that at 339 cm⁻¹ (72% P and 28% Ru). The polar vibrations' mean frequency, weighted by what each adds and taken over inverse squares, is 117 cm⁻¹.", "Optical vibrations at Γ, without the longitudinal shift, run from 85 to 421 cm⁻¹, and number 48. The lowest optical vibration's kinetic energy is 82% Ce, and the highest one's 100% P. With the field that a long polar wave brings, the polar vibrations reach 404 cm⁻¹ at most, so the highest frequency is still the 421 of one that isn't polar.", "A comparison in PBEsol, with a U of 4 eV on Ce, on the crystal relaxed again, gave no result. In PBEsol+U the least direct gap is only 0.17 eV, under our limit of 0.3 eV, below which the response to a field may not be converged. That relaxation, and any run in PBEsol with phonons or Berry phases, count in this record's times, but not in its values.", "The remaining notes are on the crystal's structure and ground state.", "The magnetic order is undecided, since the states that were compared may fill their orbitals differently."]}, "run_times": {"this_property": ["r²SCAN finite-difference Γ-point phonons with their ground state (34 atoms, 5×5×5 k-mesh, spin-polarised): 24 min on 16 vCPUs (AMD EPYC).", "r²SCAN single point with Berry-phase polarisation, 6 runs (34 atoms, 5×5×5 k-mesh, spin-polarised): 2.5 to 20 min each on 16 vCPUs (AMD EPYC), summing to 76 min.", "r²SCAN single point with Berry-phase polarisation (34 atoms, 5×5×5 k-mesh, spin-polarised): 25 min on 32 vCPUs (AMD EPYC).", "HSE06 single point (34 atoms, 3×3×3 k-mesh, spin-polarised): 10 min on 16 vCPUs (AMD EPYC).", "HSE06 DFPT permittivity and Born charges with their ground state (34 atoms, 3×3×3 k-mesh, spin-polarised): 41 min on 32 vCPUs (AMD EPYC).", "PBEsol+U single point, 2 runs (34 atoms, 3×3×3 k-mesh, spin-polarised): 12 to 16 s each on 4 vCPUs (AMD EPYC).", "PBEsol+U single point, 3 runs (34 atoms, spin-polarised): from 16 s to 18 s (both of those: 5×5×5 k-mesh) on 16 vCPUs (AMD EPYC), summing to 51 s.", "PBEsol+U search for the lowest filling of the orbitals (34 atoms, 2×2×2 k-mesh, spin-polarised, light settings): 32 s on 4 vCPUs (AMD EPYC).", "PBEsol+U single point with band energies, 6 runs (34 atoms, 5×5×5 k-mesh, spin-polarised): from 17 s (bands at 7 k-points) to 36 s (bands at 41 k-points) on 16 vCPUs (AMD EPYC), summing to 2.9 min.", "PBEsol+U DFPT permittivity and Born charges with their ground state, 2 runs (34 atoms, spin-polarised): 6.2 min (5×5×5 k-mesh, 10×10×10 k-mesh for the field's response in a reduced basis) and 21 min (432 k-points, 432-point k-mesh for the field's response in a reduced basis) on 32 vCPUs.", "PBEsol+U relaxation (34 atoms, 54 k-points, spin-polarised, 5 steps): 48 s on 16 vCPUs (AMD EPYC).", "Together these used 80 vCPU-hours."]}}